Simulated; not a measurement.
{"formula": "NaSr3Be3(BO3)3F4", "space_group": "R3m", "property": "large polarons", "method": {"name": "r²SCAN, by Fröhlich's model and Feynman's solution of it, from the band masses, the Born charges and the vibrations at Γ", "program": "dft", "known_error": "In our tests on six simple semiconductors and halides, the electrons' coupling lay within 20% of the value that follows from measurements in five (listed by Devreese, arXiv:cond-mat/0004497) and was half of it in CuCl (whose measured phonon we took from memory), and holes, edges of d or f bands and compounds of Pb, Bi or Po weren't tested."}, "notes": ["Masses are in electron masses, at the polar phonons' energy from each band edge, and α is the Fröhlich coupling. The model leaves out short-range forces, which can trap a carrier whatever its α.", "Here k is in the reciprocal vectors of the cell that is given.", "The remaining notes are on the crystal's structure and ground state.", "The gap in r²SCAN is typically 20 to 30% too narrow, by our tests."], "caution": "Some of these results are doubtful; see the notes after them.", "values": {"electron_frohlich_coupling": 3.61, "electron_polaron_binding_meV": 195, "electron_polaron_mass_m_e": 1.2, "hole_frohlich_coupling": 6.98, "hole_polaron_binding_meV": null, "hole_polaron_mass_m_e": null, "mean_longitudinal_polar_phonon_meV": 51}, "structure": {"cell": {"a": 10.506, "c": 8.373}, "sites": [["Na", "3a", 0, 0, 0.0003], ["Sr", "9b", 0.1308, 0.8692, 0.6671], ["Be", "9b", 0.242, 0.758, 0.9687], ["B", "9b", 0.1556, 0.8444, 0.1921], ["O", "9b", 0.2297, 0.7703, 0.1554], ["O", "18c", 0.0059, 0.2413, 0.2095], ["F", "3a", 0, 0, 0.2788], ["F", "9b", 0.2397, 0.7603, 0.4977]], "relaxed_in": "r²SCAN", "starting_structure": "a measured one from the Crystallography Open Database"}, "ground_state": {"method": "r²SCAN", "program": "dft", "energy_above_hull_meV_per_atom": 44, "magnetic_order": "none"}, "notes_on_the_results": {"notes": ["ε∞ is 2.49 and ε₀ is 8.22, and 1/ε∞ − 1/ε₀, as a mean over directions, is 0.280. The longitudinal polar modes that screen most lie between 20 and 168 meV. One mean stands for them only roughly.", "Electrons, at Γ: the conductivity mass is 0.53, and α uses ⟨√m⟩² = 0.53. Summed over the polar modes, α is 3.61, and with a mean phonon of 51 meV the length √(ħ/2mω) is 11.8 Å. The polaron is bound by 195 meV, and its mass is 1.2.", "Holes, at the zone-boundary point k = (0, 1, 0.5): the conductivity mass is 2.0, and α uses ⟨√m⟩² = 2.0. Summed over the polar modes, α is 6.98, and with a mean phonon of 51 meV the length √(ħ/2mω) is 6.1 Å. The polaron is bound by 415 meV, and its mass is 29. The polaron's binding and mass count as no value, since so strongly coupled a carrier may well trap itself and hop, which a large polaron's model doesn't describe. Another valley at Γ, 0.09 eV further from the gap, is left out.", "The lowest vibration at Γ, at 22 cm⁻¹, is too near zero to tell whether the crystal would distort."]}, "run_times": {"this_property": ["r²SCAN DFPT Γ-point phonons, permittivity and Born charges with their ground state (23 atoms, 54 k-points, further k-points of its own for the field's response): 47 s on 16 vCPUs (AMD EPYC).", "r²SCAN single point with band energies, 2 runs (23 atoms, 54 k-points, bands at 56 k-points): 14 to 15 s each on 16 vCPUs (AMD EPYC).", "r²SCAN single point with band energies, 2 runs (23 atoms, 54 k-points, bands at 3 k-points): 15 to 16 s each on 4 vCPUs (AMD EPYC).", "Together these used 22 vCPU-minutes."]}}